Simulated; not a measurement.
{"formula": "MoCr2PtN", "space_group": "P4/mmm", "property": "magnetic moments under pressure", "method": {"name": "r²SCAN, from cells of slightly less and more volume with the shape and atoms relaxed, at 0 K", "program": "dft", "known_error": "In our tests of r²SCAN on three strongly magnetic metals, the net moment's fall with pressure was within 12% of the measured one in two of them, but three times too small in YFe₂, and in 29 crystals whose d ln m/d ln V was 1 or more, another meta-GGA found no magnetic order in half, and typically differed by a factor of two in the rest."}, "notes": ["r²SCAN can give V, Cr or Mn moments that are too large, or that the real metal lacks, and may then make it far too soft. In one test, on ten metals in which a third or more of the atoms were of those elements and had at least 1 μB, three bulk moduli were 24 to 43% below the measured ones, and the rest within 18%.", "The values leave out spin–orbit coupling.", "The remaining notes are on the crystal's structure and ground state.", "r²SCAN can give a metal moments that are too large, or that the real one lacks, and can choose the wrong order."], "structure": {"cell": {"a": 3.943, "c": 4.062}, "sites": [["Mo", "1a", 0, 0, 0], ["Cr", "2e", 0, 0.5, 0.5], ["Pt", "1c", 0.5, 0.5, 0], ["N", "1b", 0, 0, 0.5]], "relaxed_in": "r²SCAN", "starting_structure": "a calculated one from the Alexandria database"}, "values": {"log_moment_slope_with_log_volume": 1.31, "hydrostatic_bulk_modulus_GPa": 219}, "ground_state": {"method": "r²SCAN", "program": "dft", "energy_above_hull_meV_per_atom": 117, "magnetic_order": "antiferromagnetic"}, "notes_on_the_results": {"notes": ["With 2% less and more volume (steps of 0.02 in ln V), and the shape and atoms relaxed, in the same magnetic order, the pressure changes by +4.61 and −4.16 GPa, which is a bulk modulus of 219 GPa. Each 1% of volume changes a by 0.36% and c by 0.28%.", "The integral of the spin density's size, which is 1.22 μB per atom, changes by −2.61% when squeezed and by +2.62% when stretched, so d ln m/d ln V is 1.31."]}, "run_times": {"this_property": ["r²SCAN relaxation in a fixed cell, 5 runs (5 atoms, 1,296 k-points, spin-polarised, 1 step): 5 to 15 s each on 16 vCPUs, summing to 56 s."]}}